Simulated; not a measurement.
{"formula": "Zr4TiIn5", "space_group": "P4/mmm", "property": "electric field gradients and quadrupole couplings", "method": {"name": "r²SCAN", "program": "dft", "known_error": "In our tests on 74 crystals, none a known magnet or with a U, 83 quadrupole couplings lay typically 10% from the measured ones, but small ones can be far off, and in four salts with nearly degenerate d orbitals Fe's Mössbauer splittings were mostly 1.6 to 3 times too large."}, "notes": ["The gradients are for atoms at rest. Vzz is the tensor's principal value of largest size. A coupling is the size of eQVzz/h, for the isotope's tabulated quadrupole moment Q (Stone, IAEA, INDC(NDS)-0833, 2021). A site's number counts its element's sites in the structure's order.", "Spin–orbit coupling is left out, which can move the gradients at and beside In. In our tests it moved some heavy elements' by next to nothing, and Bi's in Bi₂Se₃ by over half.", "The gradients are those of the magnetic state, whose order, uneven filling of the orbitals or slight distortion can give a site a gradient or an asymmetry that the structure's symmetry forbids. Where it makes a site's atoms differ, the largest is given. An NQR line leaves out the hyperfine field of that order, which would split it.", "The remaining notes are on the crystal's structure and ground state.", "r²SCAN can give a metal moments that are too large, or that the real one lacks, and can choose the wrong order."], "caution": "Some of these results are doubtful; see the notes after them.", "structure": {"cell": {"a": 3.112, "c": 22.133}, "sites": [["Zr", "2g", 0, 0, 0.1967], ["Zr", "2g", 0, 0, 0.3984], ["Ti", "1a", 0, 0, 0], ["In", "1d", 0.5, 0.5, 0.5], ["In", "2h", 0.5, 0.5, 0.0943], ["In", "2h", 0.5, 0.5, 0.2975]], "relaxed_in": "r²SCAN", "starting_structure": "a calculated one from the Alexandria database"}, "values": {"sites": {"Zr1": {"Vzz_1e21_V_per_m2": 5.2, "asymmetry": 0.0, "isotope": "91Zr", "quadrupole_coupling_size_MHz": 22.1, "highest_NQR_line_MHz": 6.64}, "Zr2": {"Vzz_1e21_V_per_m2": 5.06, "asymmetry": 0.0, "isotope": "91Zr", "quadrupole_coupling_size_MHz": 21.5, "highest_NQR_line_MHz": 6.45}, "Ti": {"Vzz_1e21_V_per_m2": -0.09, "asymmetry": 0.0, "isotope": "49Ti", "quadrupole_coupling_size_MHz": 0.566, "highest_NQR_line_MHz": 0.121}, "In1": {"Vzz_1e21_V_per_m2": -15.0, "asymmetry": 0.0, "Vzz_axis": "along c", "isotope": "115In", "quadrupole_coupling_size_MHz": 279, "highest_NQR_line_MHz": 46.6}, "In2": {"Vzz_1e21_V_per_m2": -14.5, "asymmetry": 0.0, "Vzz_axis": "along c", "isotope": "115In", "quadrupole_coupling_size_MHz": 271, "highest_NQR_line_MHz": 45.1}, "In3": {"Vzz_1e21_V_per_m2": -14.7, "asymmetry": 0.0, "Vzz_axis": "along c", "isotope": "115In", "quadrupole_coupling_size_MHz": 275, "highest_NQR_line_MHz": 45.8}}}, "ground_state": {"method": "r²SCAN", "program": "dft", "energy_above_hull_meV_per_atom": 13, "magnetic_order": "antiferromagnetic", "kind_of_order_is_decided_in_this_method": false}, "notes_on_the_results": {"notes": ["By Löwdin's projections, In1's p orbital along the axis of Vzz holds 0.96 electrons, and the two across it 0.72 each on average; In2's p orbital along the axis of Vzz holds 1.00 electrons, and the two across it 0.74 each on average; In3's p orbital along the axis of Vzz holds 0.96 electrons, and the two across it 0.72 each on average. These counts move charge from anions to cations, so they compare only between sites with like neighbours, and to about 0.03 electron. In our tests such counts followed large changes of a gradient, but not always those of about 10%.", "At Zr1, Zr2 and Ti, a coarser mesh of k-points may change the gradient by up to a quarter, or by 0.04 × 10²¹ V/m² where it is small.", "The remaining notes are on the crystal's structure and ground state.", "The magnetic order is undecided, since the lowest states are too close to rank with confidence."]}, "run_times": {"this_property": ["r²SCAN single point with electric field gradients, 2 runs (20 atoms, spin-polarised): 71 s (242 k-points) and 90 s (400 k-points) on 16 vCPUs (AMD EPYC).", "r²SCAN single point (20 atoms, 256 k-points, spin-polarised): 8.2 min on 16 vCPUs (AMD EPYC).", "Together these used 2.9 vCPU-hours."]}}